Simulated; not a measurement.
{"title": "Oxidant's insertion, on α-cristobalite SiO₂(101) with 4.9 single silanols per nm²: first SiH(NMe₂)₃ binds at O–H and loses NMe₂ as HNMe₂; and in this step N₂O puts one oxygen into the grafted atom's bond to H", "sort": "oxidant's insertion", "process": "Steps of this sort occur in a co-reactant's half-cycle of atomic layer deposition. These molecules and this surface are one of many combinations that were calculated for comparison, and need not be a working process.", "equation": "O–SiH(NMe₂)₂* + N₂O → O–Si(NMe₂)₂(OH)* + N₂", "notation": "A star marks what is bound to the surface. The atoms before a grafted atom count the surface's hydrogens that its ligands have taken, and it may be bonded to more. NMe₂ is dimethylamido.", "surface": "α-cristobalite SiO₂(101) with 4.9 single silanols per nm², carrying the product of O–H* + SiH(NMe₂)₃ → O–SiH(NMe₂)₂* + HNMe₂. Its Si atom is bonded to one O of the face's own", "molecules": ["SiH(NMe₂)₃, tris(dimethylamino)silane (3DMAS)", "N₂O, nitrous oxide"], "series": [{"series": "on α-cristobalite SiO₂(101) with 4.9 single silanols per nm²: first SiH(NMe₂)₃ binds at O–H and loses NMe₂ as HNMe₂; and in this step a molecule puts one oxygen into the grafted atom's bond to H", "what_changes": "the molecule", "here": "N₂O"}], "method": {"slab": "The slab was cut from the bulk crystal, with two sheets of tetrahedra. Its lowest layers are held at the bulk's places, and their cut bonds are capped with H. Its top was annealed with the learned potential PET-MAD-S 1.6, and r²SCAN+rVV10 then chose among several forms. The cell has r²SCAN+rVV10's own lattice constants. For this record DFT relaxed all but the 40 held atoms of the slab's 131 (Si₃₃C₄H₂₈N₂O₆₄), in a periodic cell of 12.86 by 12.86 Å at 99° (1.63 nm²) that is 27.5 Å high.", "dft": "Plane-wave PAW DFT in our DFT code, with a cutoff of 540 eV (around which the plane waves fade out), the Γ point alone, Gaussian smearing of 0.01 eV and a dipole correction. Each gas is one molecule in a box, at the same cutoff. Structures were converged on r²SCAN+rVV10's own forces, to 0.03 eV/Å unless a doubt says otherwise, by our optimiser, in which a learned potential only chooses the next point. Each energy is then a single point with a search for lower electronic states, magnetic ones included. The values in HSE06-D3(BJ), rev-vdW-DF2, RPBE and ωB97M-V are such single points on r²SCAN+rVV10's structures, and not those methods' own minima or saddles. RPBE has no dispersion term, so can put a state that dispersion binds, as it does a large adsorbed molecule, far too high.", "search": "Paths were searched with the potential PET-MAD (PET-MAD-S 1.6, learned from r²SCAN without spin), with D3(BJ) added. From 1 choice of reacting atoms it relaxed 251 poses with the bonds half made, tried to climb from 34 of them to saddles, and drove the bonds from 20 other starts, and found 15 paths, repeats included. A second learned potential made 143 further searches for saddles and relaxed 200 poses of the adsorbed gas. The path that is given began as the second potential's proposal. 7 of the lowest paths were then tried in DFT. The record gives one that runs downhill from the gas if there is one, and otherwise the lowest, preferring those without side reactions. Each saddle has a negative curvature in DFT, and was followed down on both sides. A lower path, or another reaction altogether, may exist. Any barrier between the gas and the path's start wasn't searched for in DFT.", "clusters": "A value “on a cluster” is the slab's in ωB97M-V, plus the named method's less ωB97M-V's on H6N4O2Si, which is cut from each structure around the reacting atoms, with H on its 5 cut bonds. A gas is its own cluster. Those runs are our DFT code's, all-electron and scalar-relativistic, with the functionals in x2c-TZVPPall with added diffuse functions, and with no counterpoise correction. CCSD(T) is on restricted Hartree–Fock orbitals, with a frozen core and frozen natural orbitals, in x2c-TZVPPall, and MP2 adds the step to x2c-QZVPPall with diffuse functions, without extrapolating. Whatever the cluster leaves out, such as most of a molecule's binding by dispersion, stays the hybrid's. As a test of the cut, the change from r²SCAN+rVV10 to ωB97M-V in the barrier differs by 0.06 eV between cluster and slab, or 3% of that value.", "zero_point_terms": "They are harmonic, from the vibrations of 8 atoms at and around the reacting bonds, with all the others held. Each is for r²SCAN+rVV10's own states, and needn't suit a method whose value is between others.", "warnings": "The optimiser's points go through the program's interface for dynamics, which can warn of a trajectory's energy whenever the search jumps to an unrelated structure. A real change of electronic state at a given structure shows against its single point, and is then listed as a doubt."}, "known_errors": ["This sort of step hasn't been checked against measurements. Where 17 of our saddles' energies from the gas were set against experiments, mostly for small molecules on silicon and metals, r²SCAN+rVV10 was off by 0.38 eV on average (70% of their mean size), and too low in 16. On the same structures the error was 0.30 eV (55%) in rev-vdW-DF2, 0.28 eV (51%) in RPBE.", "In 97 random steps of this kind, searched with one potential, a second search with twice the tries found a path more than 0.1 eV lower, or one with no barrier, in 16, where barriers averaged 0.9 eV. Three slower ones hadn't ended, and neither search can find a mechanism that wasn't among its routes.", "On our structures, mostly of non-metals, VASP's single points repeated 133 of r²SCAN+rVV10's barriers to 0.008 eV on average (1% of their mean size), and 159 reaction energies to 0.012 eV (1%). A finer k-mesh moved such values by under 0.01 eV on average (under 1%), and by 0.17 eV at most.", "Energies are electronic ones, extrapolated to no smearing, with no zero-point, thermal or entropy terms and no spin–orbit coupling. They hold for this slab and coverage, and the slab's size wasn't varied for this case."], "reacting_bonds": {"site_and_mechanism": "with the oxygen entering the bond", "bonds_to_form": ["Si112–O134", "H113–O134"], "bonds_to_break": ["Si112–H113", "O134–N133"]}, "outcome": "One saddle was found on the path.", "values": [{"quantity": "barrier", "definition": "The energy of the saddle less that of the adsorbed complex. The path itself starts 0.25 eV above the latter, and no barrier between those two was calculated.", "eV": {"r²SCAN+rVV10": 2.07, "CCSD(T) on a cluster": 2.29, "HSE06-D3(BJ)": 2.25, "rev-vdW-DF2": 1.91, "RPBE": 1.71, "ωB97M-V": 2.29}, "agreement": "The slab's 4 methods with dispersion span 0.38 eV, or 18% of r²SCAN+rVV10's value.", "zero_point_term_to_add_eV": {"r²SCAN+rVV10": -0.12}}, {"quantity": "saddle's energy from the gas", "definition": "The energy of the saddle less that of the reactants apart. It's negative where the saddle lies below the gas's level.", "eV": {"r²SCAN+rVV10": 1.73, "CCSD(T) on a cluster": 1.94, "HSE06-D3(BJ)": 1.94, "rev-vdW-DF2": 1.62, "RPBE": 1.86, "ωB97M-V": 1.93}, "agreement": "The slab's 4 methods with dispersion agree on the sign, and span 0.32 eV, or 18% of r²SCAN+rVV10's value. RPBE, without dispersion, has the same sign as r²SCAN+rVV10.", "zero_point_term_to_add_eV": {"r²SCAN+rVV10": -0.1}}, {"quantity": "reverse barrier", "definition": "The energy of the saddle less that of the path's end.", "eV": {"r²SCAN+rVV10": 5.87, "CCSD(T) on a cluster": 6.73, "HSE06-D3(BJ)": 6.19, "rev-vdW-DF2": 5.41, "RPBE": 5.4, "ωB97M-V": 6.72}, "agreement": "The slab's 4 methods with dispersion span 1.31 eV, or 22% of r²SCAN+rVV10's value.", "zero_point_term_to_add_eV": {"r²SCAN+rVV10": -0.13}}, {"quantity": "largest rise", "definition": "Each method's own largest rise from one state to a later one, between the reactants and the products, among the states that it calculated. In r²SCAN+rVV10 it's from the adsorbed complex to the saddle.", "eV": {"r²SCAN+rVV10": 2.07, "CCSD(T) on a cluster": 2.29, "HSE06-D3(BJ)": 2.25, "rev-vdW-DF2": 1.91, "RPBE": 1.86, "ωB97M-V": 2.29}, "agreement": "The slab's 4 methods with dispersion span 0.38 eV, or 18% of r²SCAN+rVV10's value.", "zero_point_term_to_add_eV": {"r²SCAN+rVV10": -0.12}}, {"quantity": "adsorption energy", "definition": "The energy of the adsorbed complex less that of the reactants apart. It's negative where the gas binds, before it reacts. Only places near the reacting sites were searched.", "eV": {"r²SCAN+rVV10": -0.35, "CCSD(T) on a cluster": -0.36, "HSE06-D3(BJ)": -0.31, "rev-vdW-DF2": -0.28, "RPBE": 0.15, "ωB97M-V": -0.36}, "agreement": "The slab's 4 methods with dispersion agree on the sign, and span 0.08 eV, or 23% of r²SCAN+rVV10's value. RPBE, without dispersion, has the opposite sign to r²SCAN+rVV10.", "zero_point_term_to_add_eV": {"r²SCAN+rVV10": 0.02}}, {"quantity": "reaction energy", "definition": "The energy of the products apart less that of the reactants apart. It's negative where the step releases energy. The surface after was relaxed from this path's end, and may not be in its lowest form.", "eV": {"r²SCAN+rVV10": -3.99, "CCSD(T) on a cluster": -4.63, "HSE06-D3(BJ)": -4.09, "rev-vdW-DF2": -3.65, "RPBE": -3.64, "ωB97M-V": -4.63}, "agreement": "The slab's 4 methods with dispersion agree on the sign, and span 0.98 eV, or 25% of r²SCAN+rVV10's value. RPBE, without dispersion, has the same sign as r²SCAN+rVV10.", "zero_point_term_to_add_eV": {"r²SCAN+rVV10": 0.01}}, {"quantity": "reaction energy to the lowest product found", "definition": "The same equation's energy, to the lowest product of a separate search over sites and conformers, which a learned potential proposed and DFT relaxed. No path to that product was calculated. This case's series take this value. Its route or site, before it relaxed: with the oxygen entering the bond. In it Si112 is bonded to O104, O134, N115 and N124; H113 is bonded to O134; O134 is bonded to H113 and Si112.", "eV": {"r²SCAN+rVV10": -4.2, "HSE06-D3(BJ)": -4.28, "rev-vdW-DF2": -3.87, "RPBE": -3.7, "ωB97M-V": -4.81}, "agreement": "The slab's 4 methods with dispersion agree on the sign, and span 0.94 eV, or 22% of r²SCAN+rVV10's value. RPBE, without dispersion, has the same sign as r²SCAN+rVV10."}, {"quantity": "reaction energy before anything leaves", "definition": "The energy of the path's end less that of the reactants apart.", "eV": {"r²SCAN+rVV10": -4.14, "CCSD(T) on a cluster": -4.8, "HSE06-D3(BJ)": -4.25, "rev-vdW-DF2": -3.79, "RPBE": -3.54, "ωB97M-V": -4.79}, "agreement": "The slab's 4 methods with dispersion agree on the sign, and span 1.00 eV, or 24% of r²SCAN+rVV10's value. RPBE, without dispersion, has the same sign as r²SCAN+rVV10.", "zero_point_term_to_add_eV": {"r²SCAN+rVV10": 0.03}}, {"quantity": "desorption energy of what leaves", "definition": "The energy of the products apart less that of the path's end. It includes the surface's relaxation afterwards, and no barrier to it was searched for.", "eV": {"r²SCAN+rVV10": 0.16, "CCSD(T) on a cluster": 0.17, "HSE06-D3(BJ)": 0.17, "rev-vdW-DF2": 0.14, "RPBE": -0.09, "ωB97M-V": 0.17}, "agreement": "The slab's 4 methods with dispersion agree on the sign, and span 0.03 eV, or 19% of r²SCAN+rVV10's value. RPBE, without dispersion, has the opposite sign to r²SCAN+rVV10.", "zero_point_term_to_add_eV": {"r²SCAN+rVV10": -0.01}}], "rate_constants": {"about": "log₁₀ of rates in s⁻¹ over one saddle at one site, by harmonic transition-state theory. Each takes its method's energies, and r²SCAN+rVV10's quantum vibrations of the atoms that the zero-point terms cover, with those under 50 cm⁻¹ raised to that. The spread is that of the methods with dispersion. It isn't the whole error, since tunnelling, other paths, anharmonic motion and the other atoms' entropy are left out. None is given where a barrier is too low for the theory, or from a molecule that the method binds by under 3kT. They haven't been checked against measurements, and aren't rates of growth or etching.", "tables": [{"of": "From the gas over the saddle. It's for a free site and an ideal gas at 1 Torr, and holds while adsorbed molecules mostly desorb again. None is given where they would mostly fill the site.", "rates": [{"celsius": 100, "log10_per_second": {"r²SCAN+rVV10": -19.4, "CCSD(T) on a cluster": -22.2, "HSE06-D3(BJ)": -22.3, "rev-vdW-DF2": -18.0, "RPBE": -21.2, "ωB97M-V": -22.1}, "spread_in_decades": 4.3}, {"celsius": 200, "log10_per_second": {"r²SCAN+rVV10": -14.6, "CCSD(T) on a cluster": -16.8, "HSE06-D3(BJ)": -16.9, "rev-vdW-DF2": -13.5, "RPBE": -16.0, "ωB97M-V": -16.7}, "spread_in_decades": 3.4}, {"celsius": 300, "log10_per_second": {"r²SCAN+rVV10": -11.4, "CCSD(T) on a cluster": -13.3, "HSE06-D3(BJ)": -13.3, "rev-vdW-DF2": -10.5, "RPBE": -12.6, "ωB97M-V": -13.2}, "spread_in_decades": 2.8}, {"celsius": 400, "log10_per_second": {"r²SCAN+rVV10": -9.2, "CCSD(T) on a cluster": -10.7, "HSE06-D3(BJ)": -10.8, "rev-vdW-DF2": -8.4, "RPBE": -10.1, "ωB97M-V": -10.7}, "spread_in_decades": 2.4}]}, {"of": "From the adsorbed complex over the saddle. The molecule can desorb instead, so this doesn't rank gases by how readily they react.", "rates": [{"celsius": 100, "log10_per_second": {"r²SCAN+rVV10": -14.1, "CCSD(T) on a cluster": -17.0, "HSE06-D3(BJ)": -16.5, "rev-vdW-DF2": -11.8, "RPBE": null, "ωB97M-V": -17.0}, "spread_in_decades": 5.2}, {"celsius": 200, "log10_per_second": {"r²SCAN+rVV10": -8.4, "CCSD(T) on a cluster": -10.8, "HSE06-D3(BJ)": -10.3, "rev-vdW-DF2": -6.7, "RPBE": null, "ωB97M-V": -10.7}, "spread_in_decades": 4.1}, {"celsius": 300, "log10_per_second": {"r²SCAN+rVV10": -4.7, "CCSD(T) on a cluster": -6.7, "HSE06-D3(BJ)": -6.3, "rev-vdW-DF2": -3.3, "RPBE": null, "ωB97M-V": -6.6}, "spread_in_decades": 3.4}, {"celsius": 400, "log10_per_second": {"r²SCAN+rVV10": -2.1, "CCSD(T) on a cluster": -3.8, "HSE06-D3(BJ)": -3.4, "rev-vdW-DF2": -0.9, "RPBE": null, "ωB97M-V": -3.7}, "spread_in_decades": 2.9}]}, {"of": "Backwards from the path's end over the saddle. The molecule can desorb instead, so this doesn't rank gases by how readily they react.", "rates": [{"celsius": 100, "log10_per_second": {"r²SCAN+rVV10": -66.1, "CCSD(T) on a cluster": -77.7, "HSE06-D3(BJ)": -70.4, "rev-vdW-DF2": -59.9, "RPBE": null, "ωB97M-V": -77.6}, "spread_in_decades": 17.8}, {"celsius": 200, "log10_per_second": {"r²SCAN+rVV10": -49.7, "CCSD(T) on a cluster": -58.9, "HSE06-D3(BJ)": -53.1, "rev-vdW-DF2": -44.9, "RPBE": null, "ωB97M-V": -58.8}, "spread_in_decades": 14.0}, {"celsius": 300, "log10_per_second": {"r²SCAN+rVV10": null, "CCSD(T) on a cluster": -46.7, "HSE06-D3(BJ)": -41.9, "rev-vdW-DF2": null, "RPBE": null, "ωB97M-V": -46.6}}]}]}, "states": {"about": "All of these are r²SCAN+rVV10's, unless a key names another method. An atom's number is its place in the cell, and a bonded neighbour is any atom within about 1.3 times the sum of the covalent radii, which at a saddle can be a mere contact. Energies count from the surface before the step, with any arriving gas far away. An imaginary wavenumber is from DFT's curvature along a direction that the optimiser's model gave, so its size is a lower limit. Stiff vibrations are the harmonic ones above 1300 cm⁻¹, of the atoms around the reacting bonds alone. A slab's gap and edges are those of the whole thin slab at its k-points, surface states and underside included, so they aren't the material's own. Where a molecule has no bound empty level, its LUMO is a state of its box. The dipole is the whole cell's, and is positive where its positive end is on top.", "in_order": [{"state": "the surface before the step", "is": "a minimum", "lengths_Å": {"Si112–H113": 1.48}, "stiff_vibrations_per_cm": [2229], "bonded_neighbours_Å": {"Si112": "H113 1.48, O104 1.63, N124 1.69, N115 1.76", "H113": "Si112 1.48"}, "bader_charges_e": {"Si112": 3.15, "H113": -0.71}, "gap_eV": {"r²SCAN+rVV10": 4.43, "HSE06-D3(BJ)": 5.27}, "band_edges_from_the_vacuum_eV": {"r²SCAN+rVV10": {"highest_filled": -5.44, "lowest_empty": -1.01}, "HSE06-D3(BJ)": {"highest_filled": -6.13, "lowest_empty": -0.86}}, "dipole_e_Å": 0.44}, {"state": "the arriving gas", "is": "a molecule of N₂O", "lengths_Å": {"O134–N133": 1.18}, "stiff_vibrations_per_cm": [1339, 2343], "bonded_neighbours_Å": {"N133": "N132 1.13, O134 1.18", "O134": "N133 1.18"}, "bader_charges_e": {"N133": 0.17, "O134": -0.36}, "homo_lumo_gap_eV": {"r²SCAN+rVV10": 7.43, "HSE06-D3(BJ)": 8.63}}, {"state": "the adsorbed complex", "is": "a minimum off the path, the lowest that was found with the gas whole, which may lie at another site", "energy_eV": -0.35, "lengths_Å": {"O134–N133": 1.18, "N133–O85": 2.99, "O134–Si61": 3.45}, "stiff_vibrations_per_cm": [1336, 2237, 2342], "bonded_neighbours_Å": {"Si61": "O72 1.61, O65 1.61, O85 1.61, O45 1.62", "O85": "Si61 1.61, Si81 1.62", "N133": "N132 1.13, O134 1.18", "O134": "N133 1.18"}, "bader_charges_e": {"Si61": 3.37, "O85": -1.68, "N133": 0.17, "O134": -0.38, "sum over the atoms from the gas": -0.01}, "gap_eV": {"r²SCAN+rVV10": 4.47, "HSE06-D3(BJ)": 5.35}, "dipole_e_Å": 0.44}, {"state": "the path's start", "is": "a minimum", "energy_eV": -0.1, "lengths_Å": {"Si112–O134": 4.82, "H113–O134": 3.73, "Si112–H113": 1.49, "O134–N133": 1.18}}, {"state": "the saddle", "is": "a saddle", "energy_eV": 1.73, "lengths_Å": {"Si112–O134": 2.72, "H113–O134": 1.42, "Si112–H113": 1.58, "O134–N133": 1.52}, "angles_deg": {"H113–Si112–O134": 23, "N133–O134–Si112": 178, "Si112–H113–O134": 131, "N133–O134–H113": 153}, "imaginary_wavenumber_per_cm": 957, "stiff_vibrations_per_cm": [1616, 2177], "bonded_neighbours_Å": {"Si112": "H113 1.58, O104 1.62, N115 1.69, N124 1.70", "H113": "Si112 1.58", "N133": "N132 1.11, O134 1.52", "O134": "N133 1.52"}, "bader_charges_e": {"Si112": 3.11, "H113": -0.41, "N133": 0.06, "O134": -0.52}, "gap_eV": {"r²SCAN+rVV10": 2.01, "HSE06-D3(BJ)": 2.87}, "dipole_e_Å": 0.46}, {"state": "the path's end", "is": "a minimum", "energy_eV": -4.14, "lengths_Å": {"Si112–O134": 1.68, "H113–O134": 0.96, "Si112–H113": 2.26, "O134–N133": 4.13}, "stiff_vibrations_per_cm": [2424, 3850], "bonded_neighbours_Å": {"Si112": "O104 1.62, O134 1.68, N124 1.69, N115 1.70", "H113": "O134 0.96", "N133": "N132 1.09", "O134": "H113 0.96, Si112 1.68"}, "bader_charges_e": {"Si112": 3.28, "H113": 0.6, "N133": -0.01, "O134": -1.43}, "gap_eV": {"r²SCAN+rVV10": 4.29, "HSE06-D3(BJ)": 5.27}, "dipole_e_Å": 0.55}, {"state": "the surface after the step", "is": "a minimum", "lengths_Å": {"Si112–O134": 1.68, "H113–O134": 0.96, "Si112–H113": 2.26}, "stiff_vibrations_per_cm": [3852], "bonded_neighbours_Å": {"Si112": "O104 1.62, O134 1.68, N124 1.69, N115 1.70", "H113": "O134 0.96", "O134": "H113 0.96, Si112 1.68"}, "bader_charges_e": {"Si112": 3.28, "H113": 0.6, "O134": -1.43}, "gap_eV": {"r²SCAN+rVV10": 4.46, "HSE06-D3(BJ)": 5.26}, "band_edges_from_the_vacuum_eV": {"r²SCAN+rVV10": {"highest_filled": -5.38, "lowest_empty": -0.92}, "HSE06-D3(BJ)": {"highest_filled": -6.08, "lowest_empty": -0.82}}, "dipole_e_Å": 0.56}, {"state": "the leaving gas", "is": "a molecule of N₂", "stiff_vibrations_per_cm": [2430], "bonded_neighbours_Å": {"N133": "N132 1.09"}, "bader_charges_e": {"N133": 0.0}, "homo_lumo_gap_eV": {"r²SCAN+rVV10": 9.16, "HSE06-D3(BJ)": 10.84}}]}, "structures": {"about": "Positions in Å of the reacting groups and the atoms that hold them, with the vacuum along +z. The slab is periodic in its plane, so two bonded atoms may be printed a cell apart. The minima and saddles are r²SCAN+rVV10's.", "the path's start": "O104 4.92 11.58 14.22; Si112 4.93 12.12 15.78; H113 4.25 11.03 16.54; N115 3.99 13.51 16.06; N124 6.56 12.43 16.15; N132 2.90 5.75 15.20; N133 2.67 6.85 15.25; O134 2.44 8.01 15.30", "the saddle": "O104 4.92 11.57 14.14; Si112 4.73 11.76 15.74; H113 4.05 10.40 16.17; N115 3.63 12.94 16.25; N124 6.27 11.99 16.40; N132 1.78 7.49 15.98; N133 2.18 8.38 15.44; O134 3.11 9.58 15.51", "the path's end": "O104 4.99 11.59 14.22; Si112 4.33 11.39 15.68; H113 3.18 9.51 16.17; N115 3.40 12.75 16.12; N124 5.54 10.99 16.79; N132 -1.20 8.26 15.75; N133 -0.58 8.71 14.97; O134 3.29 10.10 15.42"}, "run_times": ["search for the lowest product with the learned potential PET-MAD and D3(BJ), 2 runs (134 to 141 atoms): 817 to 1,031 s each on 16 vCPUs (AMD EPYC).", "first guesses at the step's saddles with the learned potential PET-MAD and D3(BJ), 2 runs (134 to 141 atoms): 598 to 872 s each on 16 vCPUs (AMD EPYC, Intel Xeon).", "relaxations with a learned potential, and not DFT, 3 runs (131 to 134 atoms): 24 to 68 s each on one shared H100.", "checks of the proposed structures with the learned potential PET-MAD and D3(BJ), 3 runs (134 to 141 atoms): 49 to 303 s each on 8 vCPUs (AMD EPYC).", "r²SCAN+rVV10 relaxation in our DFT code, with the learned potential PET-MAD choosing the steps, 17 runs (112 to 134 atoms): 32 to 227 s each on 16 vCPUs (AMD EPYC, Intel Xeon).", "r²SCAN+rVV10 single point in our DFT code, with a search for lower electronic states, 20 runs (112 to 134 atoms): 43 to 264 s each on 16 vCPUs (AMD EPYC, Intel Xeon).", "r²SCAN+rVV10 relaxation of a molecule in our DFT code, with the learned potential PET-MAD choosing the steps, 3 runs (2 to 29 atoms): 20 to 43 s each on 8 vCPUs (AMD EPYC, Intel Xeon).", "r²SCAN+rVV10 single point of a molecule in our DFT code, with a search for lower electronic states, 3 runs (2 to 29 atoms): 17 to 45 s each on 8 vCPUs (AMD EPYC, Intel Xeon).", "search for the step's paths with the learned potential PET-MAD and D3(BJ) (134 atoms): 8,047 s on 16 vCPUs (AMD EPYC).", "searches for saddles and their ends with a learned potential, and not DFT, 3 runs (134 atoms): 38 to 219 s each on one shared H100.", "turning groups about their bonds, with no energies: 2 s on 4 vCPUs (Intel Xeon).", "r²SCAN+rVV10 search for saddles and their ends in our DFT code, with the learned potential PET-MAD choosing the steps (134 atoms): 6,715 s on 16 vCPUs (Intel Xeon).", "rev-vdW-DF2 single point in our DFT code, with a search for lower electronic states, 2 runs (131 to 132 atoms): 38 to 71 s each on 16 vCPUs (AMD EPYC, Intel Xeon 6975P-C).", "RPBE single point in our DFT code, with a search for lower electronic states, 2 runs (131 to 132 atoms): 29 to 41 s each on 16 vCPUs (AMD EPYC, Intel Xeon).", "HSE06-D3(BJ) single point in our DFT code, with a search for lower electronic states (132 atoms): 22 s on one H100.", "ωB97M-V single point in our DFT code, with a search for lower electronic states (132 atoms): 29 s on one H100.", "rev-vdW-DF2 single point of a molecule in our DFT code, with a search for lower electronic states, 2 runs (2 to 3 atoms): 11 to 18 s each on 8 vCPUs (AMD EPYC).", "RPBE single point of a molecule in our DFT code, with a search for lower electronic states, 2 runs (2 to 3 atoms): 6 to 11 s each on 8 vCPUs (AMD EPYC, Intel Xeon).", "HSE06-D3(BJ) single point of a molecule in our DFT code, with a search for lower electronic states, 2 runs (2 to 3 atoms): 11 to 22 s each on 8 vCPUs (AMD EPYC).", "ωB97M-V single point of a molecule in our DFT code, with a search for lower electronic states, 2 runs (2 to 3 atoms): 34 to 44 s each on 8 vCPUs (AMD EPYC, Intel Xeon).", "HSE06-D3(BJ) single point in our DFT code, with a search for lower electronic states (131 atoms): 17 s on one H200.", "ωB97M-V single point in our DFT code, with a search for lower electronic states (131 atoms): 30 s on one H200.", "rev-vdW-DF2 single points on 4 structures in our DFT code, with a search for lower electronic states (134 atoms): 201 s on 16 vCPUs (AMD EPYC).", "RPBE single points on 4 structures in our DFT code, with a search for lower electronic states (134 atoms): 181 s on 16 vCPUs (AMD EPYC).", "HSE06-D3(BJ) single points on 4 structures in our DFT code, with a search for lower electronic states (134 atoms): 111 s on one H100.", "ωB97M-V single points on 4 structures in our DFT code, with a search for lower electronic states (134 atoms): 137 s on one H100.", "r²SCAN+rVV10 force constants by finite differences in our DFT code, 5 runs (131 to 134 atoms): 334 to 1,168 s each on 16 vCPUs (AMD EPYC, Intel Xeon, Intel Xeon 6975P-C).", "r²SCAN+rVV10 force constants by finite differences in our DFT code, 2 runs (2 to 3 atoms): 30 to 64 s each on 8 vCPUs (AMD EPYC).", "single points of a molecule or a capped cluster in HSE06-D3(BJ), ωB97M-V, r²SCAN+rVV10, in a triple-zeta basis, in our DFT code, 7 runs (2 to 13 atoms): 4 to 8 s each on 8 vCPUs (AMD EPYC).", "CCSD(T) of a molecule or a capped cluster in a triple-zeta basis, with MP2 in a quadruple-zeta one, in our DFT code, 4 runs (2 to 11 atoms): 5 to 34 s each on 8 vCPUs (AMD EPYC).", "CCSD(T) of a molecule or a capped cluster in a triple-zeta basis, with MP2 in a quadruple-zeta one, in our DFT code, 3 runs (13 atoms): 28 to 71 s each on 16 vCPUs (AMD EPYC, AMD EPYC 9755)."]}